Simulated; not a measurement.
{"formula": "KPbCeBr6", "space_group": "P-31c", "property": "magnetic ordering temperature, exchange couplings and magnons", "method": {"name": "r²SCAN+U (U = 1 eV on Ce) fit to collinear orders' energies, with a classical Monte Carlo", "program": "The DFT code and UppASD 6.0.2", "known_error": "Our tests had too few crystals with such spins to give its error."}, "notes": ["These values belong to the calculated collinear order, which may well not be the real one, and another order would have others.", "The couplings are from the energies of collinear orders, with the relaxed crystal held. 9 runs were made, in cells of up to 36 atoms. The k-meshes have 9 to 18 points.", "The remaining notes are on the crystal's structure and ground state.", "In our tests on UO₂, CeO₂ and CeF₃, the gap in r²SCAN+U was about 1 to 3 eV too narrow (against the measured gaps in Chen and Kaltsoyannis, J. Phys. Chem. C 126, 11426, 2022; Lukens et al., Chemical Science, 2023; and Itoh et al., Journal of Luminescence, 2009).", "r²SCAN+U can choose the wrong magnetic order, or give one to a crystal that really has none."], "caution": "Some of these results are doubtful; see the notes after them.", "structure": {"cell": {"a": 7.718, "c": 13.888}, "sites": [["K", "2b", 0, 0, 0], ["Pb", "2c", "1/3", "2/3", 0.25], ["Ce", "2d", "2/3", "1/3", 0.25], ["Br", "12i", 0.0107, 0.3662, 0.6301]], "relaxed_in": "r²SCAN+U (U = 1 eV on Ce)", "starting_structure": "a calculated one from the Alexandria database"}, "values": {"curie_temperature_K": null}, "ground_state": {"method": "r²SCAN+U", "program": "dft", "energy_above_hull_meV_per_atom": 20, "magnetic_order": "ferromagnetic", "kind_of_order_is_decided_in_this_method": false}, "notes_on_the_results": {"notes": ["Because of the f moments of Ce, none of the figures below is given as a value.", "They are fitted to E = −Σ J e·e over pairs of unit vectors, so a positive J favours parallel spins. There are 2 couplings, out to 8.3 Å, which take in those of longer bonds. The fit misses the energies by 0.00 meV per spin, where those energies span 0.00 meV per spin. The spins are Ce 1.0 μB, by the orders' net moments. Spin–orbit coupling is left out, and the functional describes the f moments of Ce badly, so what follows may be far from the truth.", "No coupling reaches 0.01 meV, so its spins are as good as free, and there are no values.", "The remaining notes are on the crystal's structure and ground state.", "The magnetic order is undecided, since the lowest states are too close to rank with confidence. The spins lie 7.7 Å or more apart and hardly couple, so they would be paramagnetic at all but the lowest temperatures."]}, "run_times": {"this_property": ["r²SCAN+U single point, 2 runs (18 atoms, 18 k-points, spin-polarised): 91 s to 2.0 min each on 4 vCPUs (Intel Xeon).", "r²SCAN+U single point, 7 runs (36 atoms, spin-polarised): from 41 s to 66 s (both of those: 9 k-points) on 16 vCPUs, summing to 6.4 min.", "Together these used 1.9 vCPU-hours."]}}